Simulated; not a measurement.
{"material": "amorphous SiO₂/largely crystalline HfO₂ with an oxide layer of 50% Ge and 50% Ti", "family": "dipole layers between amorphous silica and largely crystalline hafnia", "design": {"dopant": "Ge", "codopant": "Ti", "share": 50}, "added_cations_1e14_per_cm2": {"Ge": 3.63, "Ti": 3.63}, "method": "Learned potentials made this structure. NEP89 quenched the two films, and PET-MAD relaxed them, and then, with every mass set to 25 u, melted the middle of the stack at 5000 K, held it at 3200 K for 4.5 ps, cooled it to 1400 K in 9 ps and then to 100 K, and relaxed it. r²SCAN at 500 eV (PAW, Γ point, dipole correction) then relaxed it for up to 12 steps, towards 0.12 eV/Å. Atoms tagged 0 stayed where the potentials put them, and those tagged 2 moved as one body. The undoped stacks' and crystalline oxides' values were calculated beforehand in the DFT code, with the same PAW files. A threshold shift is the vacuum step of a blank, which is the same stack with a layer of HfO₂, less this stack's.", "check_against_measurements": "This method missed its check: for six elements, differences between mean shifts were 0.32 V off, where 0.25 was allowed and predicting no change gives 0.44. That supports a large change's direction, and not its size. The other quantities are unchecked. No measured shift was compared for Ge. Measured with Ti alone, in other stacks: about +0.25 V for 1 nm of its oxide (Maeng et al., Applied Physics Letters 96, 082905, 2010).", "limits": "There is no silicon channel, gate metal or fixed charge, and the layer was put at the interface by hand. The potentials have no explicit long-range electrostatics. PET-MAD's energies favour large dipoles more than r²SCAN's do, so it probably exaggerates differences between layers. The slab's free faces can set its gap. The melt's height is fixed by an assumed volume for each oxide, which the added thickness mostly repeats.", "note": "This is one small glass. Its step scatters from glass to glass by 0.6 to 1.2 V, depending on the layer, so only the mean of many is a prediction. A state's shares are as the DFT code divides it among the atoms, and another division would give other shares.", "zero_of_the_shifts": "The blank only adds HfO₂ to HfO₂, which should shift nothing, yet its vacuum step lies 0.26 ± 0.05 V from that of the stack with no layer, for an unknown cause. So the zero of these shifts is unsure by about that much, and those from the blank were mostly more negative than the measured ones. This layer's mean shift is negative from the blank and positive from the stack with no layer, so the calculation doesn't show which way it moves a threshold.", "threshold_shift_of_all_cells_V": {"mean": -0.12, "standard_error": 0.07, "cells": 124, "mean_from_the_stack_with_no_layer": 0.134}, "r2SCAN": {"vacuum_step_hafnia_less_silica_eV": -0.539, "slab_gap_eV": 2.929, "highest_filled_state_shares": {"Si": 0.0, "O": 0.95, "Hf": 0.05, "Ti": 0.0, "Ge": 0.0}, "lowest_empty_state_shares": {"Si": 0.01, "O": 0.21, "Hf": 0.0, "Ti": 0.75, "Ge": 0.02}, "threshold_shift_V": -0.834, "largest_force_left_eV_per_angstrom": 0.12, "dopants": {"Ge": {"effective_coordination_number": 3.9, "oxygen_bond_angstrom": 1.752, "share_of_its_oxygens_on_Si": 0.44, "share_of_its_oxygens_on_Hf": 0.38}, "Ti": {"effective_coordination_number": 4.01, "oxygen_bond_angstrom": 1.833, "share_of_its_oxygens_on_Si": 0.47, "share_of_its_oxygens_on_Hf": 0.35}}, "Si_O_Si_bridges": 40, "oxygens_on_one_Si": 16, "O_O_bonds": 0}, "structure_from_the_learned_potentials": {"cell_angstrom": [10.5, 10.5, 29.0], "elements": "Si Si Si O Si O Si O O O O Si Si Si Si O O Si O Si Si O O Si O Si O O Si O O Si O Si O Si Si O Si Si Si O O O O O O O O Si O O O O Si O O O O O O O O O O O O O O O O O O Hf Hf O O O O O O O O O Hf O O O O O O O O Hf O O O Hf O Hf O O Hf O Hf Hf Hf O O O Hf O O Hf Hf O O Hf O O Hf Hf O O O Hf Hf O O Hf Hf O Hf O O O O Hf Hf O O Hf O O O Ti O O Ge Ti Ge O O Ge O O O Ti Ge O O O O Ti O O O O", "tags": "101111000111011101011101101001101000010001110000010101001001000001010111211112112111222122212111221211221122222222112222112121111211212112121221111111111111111111111111", "positions_angstrom": [[3.036, 7.292, 11.216], [4.583, 10.281, 6.228], [5.617, 6.162, 11.055], [0.728, 0.529, 11.278], [7.743, 10.056, 13.246], [8.15, 4.095, 10.254], [7.96, 3.932, 8.614], [3.571, 0.845, 5.47], [2.392, 4.998, 7.732], [9.739, 10.481, 18.02], [5.892, 6.994, 9.713], [7.496, 5.012, 14.555], [2.43, 1.911, 5.987], [1.729, 10.056, 10.425], [4.479, 3.216, 10.578], [2.875, 0.559, 9.846], [4.439, 0.126, 7.831], [2.48, 4.616, 12.204], [9.932, 1.533, 7.487], [8.682, 4.084, 11.79], [9.718, 1.159, 11.338], [4.517, 7.036, 11.871], [4.771, 2.489, 9.009], [2.114, 7.636, 15.214], [5.308, 4.608, 10.719], [3.667, 1.329, 8.633], [3.204, 6.643, 9.736], [2.744, 3.464, 5.559], [8.448, 7.494, 6.785], [7.708, 8.495, 12.71], [2.484, 8.821, 11.238], [3.612, 7.319, 6.516], [7.847, 4.079, 13.211], [7.721, 10.218, 6.047], [0.664, 5.128, 5.867], [2.115, 6.365, 8.564], [6.062, 6.389, 8.254], [9.618, 2.743, 11.774], [2.249, 4.91, 6.108], [8.604, 1.15, 8.34], [9.87, 1.815, 5.883], [2.928, 3.744, 10.882], [0.772, 9.244, 9.365], [9.392, 7.979, 10.659], [9.361, 3.34, 5.546], [0.924, 1.578, 5.418], [7.606, 2.42, 8.156], [9.434, 7.773, 8.063], [8.337, 8.736, 5.745], [10.344, 7.906, 9.345], [4.711, 6.505, 7.394], [4.877, 2.145, 11.722], [7.852, 10.403, 7.66], [6.338, 0.329, 13.062], [9.651, 4.77, 6.289], [9.295, 4.494, 7.862], [0.702, 6.526, 9.325], [6.132, 10.405, 5.702], [3.072, 6.178, 5.459], [9.481, 5.634, 12.084], [4.128, 8.732, 5.929], [7.008, 7.414, 7.479], [8.808, 6.131, 5.955], [6.715, 4.896, 8.244], [2.352, 7.602, 7.525], [0.936, 6.624, 14.633], [8.712, 0.802, 5.304], [2.032, 9.029, 14.374], [2.51, 1.845, 7.614], [9.004, 0.952, 9.886], [7.069, 6.13, 11.747], [1.108, 4.144, 12.902], [8.744, 1.522, 23.623], [3.517, 6.737, 19.516], [8.466, 10.237, 19.59], [10.018, 8.486, 19.749], [9.463, 3.265, 18.323], [8.713, 3.273, 21.669], [2.079, 6.211, 11.968], [3.845, 2.376, 17.594], [1.059, 8.508, 23.696], [4.736, 8.517, 20.069], [7.474, 5.223, 19.406], [1.551, 3.03, 19.298], [4.868, 5.01, 22.153], [8.747, 8.514, 23.632], [8.711, 10.261, 21.677], [9.832, 6.2, 17.649], [5.988, 3.264, 21.856], [3.498, 1.515, 23.635], [8.716, 6.772, 21.667], [1.115, 1.628, 14.262], [0.743, 6.766, 21.867], [3.54, 3.222, 19.375], [1.889, 7.855, 16.769], [10.122, 5.279, 20.055], [3.499, 8.505, 23.623], [7.457, 6.763, 23.249], [4.324, 1.502, 20.075], [10.124, 5.018, 22.154], [6.346, 3.334, 18.248], [8.684, 6.269, 14.715], [7.452, 3.268, 23.249], [3.464, 6.744, 21.675], [8.751, 6.8, 19.55], [3.491, 10.194, 19.521], [10.124, 8.513, 22.166], [3.458, 10.267, 21.678], [3.459, 3.254, 21.669], [3.497, 5.001, 23.629], [10.124, 1.516, 22.161], [1.057, 1.516, 23.691], [1.054, 5.016, 23.687], [7.455, 10.265, 23.257], [5.976, 8.578, 18.348], [2.353, 5.418, 18.63], [0.736, 3.266, 21.87], [2.208, 10.262, 23.266], [6.308, 8.511, 23.681], [0.737, 10.263, 21.883], [8.009, 3.048, 19.633], [6.334, 5.289, 17.693], [6.303, 5.014, 23.678], [6.939, 1.265, 16.273], [8.744, 5.022, 23.62], [0.553, 4.657, 18.357], [5.492, 2.573, 16.554], [7.451, 9.78, 17.75], [9.792, 1.462, 20.058], [2.207, 6.758, 23.26], [0.846, 9.05, 18.001], [2.296, 8.338, 19.301], [4.867, 1.515, 22.159], [1.64, 0.247, 19.048], [6.305, 1.521, 23.682], [7.371, 4.437, 16.054], [7.404, 8.367, 19.823], [4.875, 8.509, 22.156], [0.406, 1.655, 18.207], [5.983, 10.265, 21.872], [3.635, 4.5, 13.309], [2.208, 3.262, 23.258], [5.989, 6.76, 21.858], [4.563, 4.93, 19.999], [3.507, 6.828, 14.948], [4.459, 5.32, 14.725], [7.226, 1.269, 19.706], [9.769, 8.592, 16.446], [8.98, 7.089, 16.345], [2.188, 0.273, 14.927], [8.411, 7.198, 11.827], [8.897, 0.329, 12.428], [1.096, 3.24, 16.797], [5.143, 1.588, 13.398], [5.501, 2.902, 14.483], [6.123, 5.825, 14.238], [1.562, 0.18, 16.594], [8.345, 0.192, 16.391], [0.238, 2.629, 15.383], [7.442, 7.068, 17.289], [9.659, 1.584, 16.242], [4.77, 4.633, 16.402], [4.612, 9.922, 17.925], [0.072, 5.364, 13.753], [4.986, 6.812, 18.073], [3.854, 0.804, 14.304], [9.961, 4.093, 14.846], [8.161, 9.894, 14.774]]}, "structure_after_r2SCAN": {"cell_angstrom": [10.5, 10.5, 29.0], "elements": "Si Si Si O Si O Si O O O O Si Si Si Si O O Si O Si Si O O Si O Si O O Si O O Si O Si O Si Si O Si Si Si O O O O O O O O Si O O O O Si O O O O O O O O O O O O O O O O O O Hf Hf O O O O O O O O O Hf O O O O O O O O Hf O O O Hf O Hf O O Hf O Hf Hf Hf O O O Hf O O Hf Hf O O Hf O O Hf Hf O O O Hf Hf O O Hf Hf O Hf O O O O Hf Hf O O Hf O O O Ti O O Ge Ti Ge O O Ge O O O Ti Ge O O O O Ti O O O O", "tags": "101111000111011101011101101001101000010001110000010101001001000001010111211112112111222122212111221211221122222222112222112121111211212112121221111111111111111111111111", "positions_angstrom": [[3.102, 7.191, 11.253], [4.583, 10.281, 6.228], [5.692, 6.076, 11.071], [0.788, 0.419, 11.238], [7.886, 9.847, 13.198], [8.186, 4.017, 10.233], [7.96, 3.932, 8.614], [3.571, 0.845, 5.47], [2.392, 4.998, 7.732], [10.092, 9.961, 17.926], [5.942, 6.942, 9.736], [7.652, 4.638, 14.564], [2.43, 1.911, 5.987], [1.798, 9.956, 10.411], [4.555, 3.134, 10.579], [2.912, 0.491, 9.823], [4.439, 0.126, 7.831], [2.594, 4.44, 12.195], [9.932, 1.533, 7.487], [8.768, 3.935, 11.74], [9.786, 1.033, 11.292], [4.596, 6.955, 11.877], [4.771, 2.489, 9.009], [2.364, 7.137, 15.188], [5.357, 4.534, 10.718], [3.667, 1.329, 8.633], [3.203, 6.61, 9.738], [2.744, 3.464, 5.559], [8.448, 7.494, 6.785], [7.726, 8.335, 12.58], [2.538, 8.728, 11.25], [3.612, 7.319, 6.516], [7.967, 3.806, 13.161], [7.721, 10.218, 6.047], [0.664, 5.128, 5.867], [2.115, 6.365, 8.564], [6.062, 6.389, 8.254], [9.721, 2.621, 11.67], [2.249, 4.91, 6.108], [8.604, 1.15, 8.34], [9.87, 1.815, 5.883], [3.0, 3.611, 10.835], [0.834, 9.149, 9.352], [9.468, 7.839, 10.678], [9.361, 3.34, 5.546], [0.924, 1.578, 5.418], [7.606, 2.42, 8.156], [9.434, 7.773, 8.063], [8.337, 8.736, 5.745], [10.364, 7.847, 9.338], [4.711, 6.505, 7.394], [5.037, 2.009, 11.648], [7.852, 10.403, 7.66], [6.489, 0.138, 13.081], [9.651, 4.77, 6.289], [9.295, 4.494, 7.862], [0.69, 6.453, 9.287], [6.132, 10.405, 5.702], [3.072, 6.178, 5.459], [9.575, 5.445, 12.076], [4.128, 8.732, 5.929], [7.008, 7.414, 7.479], [8.808, 6.131, 5.955], [6.715, 4.896, 8.244], [2.352, 7.602, 7.525], [1.112, 6.141, 14.718], [8.712, 0.802, 5.304], [2.31, 8.492, 14.293], [2.51, 1.845, 7.614], [9.035, 0.858, 9.854], [7.148, 5.953, 11.746], [1.215, 3.906, 12.816], [9.158, 0.949, 23.523], [3.86, 6.205, 19.436], [8.834, 9.715, 19.509], [10.398, 7.917, 19.657], [9.833, 2.726, 18.231], [9.127, 2.7, 21.568], [2.217, 6.05, 12.008], [4.17, 1.778, 17.528], [1.473, 7.935, 23.596], [5.126, 7.975, 19.979], [7.848, 4.649, 19.376], [1.924, 2.48, 19.155], [5.282, 4.437, 22.052], [9.161, 7.941, 23.532], [9.125, 9.688, 21.576], [10.186, 5.672, 17.565], [6.402, 2.69, 21.756], [3.912, 0.942, 23.534], [9.13, 6.199, 21.567], [1.233, 1.153, 14.085], [1.157, 6.193, 21.767], [3.911, 2.667, 19.295], [2.204, 7.397, 16.745], [10.504, 4.718, 19.957], [3.913, 7.932, 23.523], [7.871, 6.19, 23.149], [4.699, 0.94, 19.98], [10.538, 4.445, 22.054], [6.681, 2.766, 18.2], [8.859, 5.856, 14.716], [7.866, 2.695, 23.149], [3.878, 6.171, 21.574], [9.101, 6.238, 19.476], [3.865, 9.645, 19.42], [10.538, 7.94, 22.065], [3.872, 9.694, 21.578], [3.873, 2.681, 21.569], [3.911, 4.428, 23.529], [10.538, 0.943, 22.061], [1.471, 0.943, 23.591], [1.468, 4.443, 23.586], [7.869, 9.692, 23.157], [6.344, 8.04, 18.276], [2.711, 4.875, 18.573], [1.15, 2.693, 21.77], [2.622, 9.688, 23.166], [6.722, 7.938, 23.58], [1.151, 9.69, 21.783], [8.402, 2.511, 19.556], [6.588, 4.748, 17.742], [6.717, 4.441, 23.578], [7.206, 0.753, 16.146], [9.158, 4.449, 23.519], [0.919, 4.118, 18.26], [5.795, 2.073, 16.511], [7.788, 9.274, 17.674], [10.194, 0.901, 19.956], [2.621, 6.184, 23.159], [1.153, 8.509, 18.005], [2.652, 7.805, 19.28], [5.281, 0.942, 22.058], [2.026, -0.308, 18.879], [6.719, 0.948, 23.582], [7.578, 3.963, 16.017], [7.795, 7.832, 19.75], [5.289, 7.936, 22.056], [0.784, 1.123, 18.059], [6.397, 9.692, 21.772], [3.765, 4.162, 13.246], [2.622, 2.689, 23.157], [6.403, 6.187, 21.758], [4.992, 4.383, 19.847], [3.706, 6.253, 14.967], [4.666, 4.742, 14.767], [7.606, 0.736, 19.651], [10.056, 8.104, 16.372], [9.275, 6.604, 16.341], [2.351, -0.196, 14.739], [8.506, 7.002, 11.829], [8.986, 0.194, 12.382], [1.406, 2.763, 16.628], [5.237, 1.35, 13.294], [5.578, 2.6, 14.466], [6.268, 5.435, 14.294], [1.842, -0.206, 16.419], [8.644, -0.296, 16.306], [0.458, 2.165, 15.268], [7.768, 6.51, 17.317], [9.928, 1.101, 16.164], [5.014, 4.114, 16.474], [4.962, 9.351, 17.821], [0.159, 4.995, 13.778], [5.29, 6.316, 17.984], [3.959, 0.459, 14.07], [10.118, 3.615, 14.782], [8.464, 9.5, 14.648]]}, "run_times": ["melt and quench of 2 cells with the learned potential PET-MAD, 64 runs (168 atoms): 2,103 to 5,665 s each on 4 vCPUs (AMD EPYC, Intel Xeon).", "r²SCAN relaxation, 126 runs (168 atoms): 106 to 608 s each on 16 vCPUs (AMD EPYC, Intel Xeon).", "HSE06 single point, 4 runs (168 atoms): 455 to 755 s each on 16 vCPUs (AMD EPYC)."]}